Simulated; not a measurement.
{"formula": "Lu2Mn2O7", "space_group": "Fd-3m", "property": "lattice thermal conductivity", "of": {"temperature_K": 300}, "method": {"name": "the phonons' Boltzmann equation with three-phonon, four-phonon and isotope scattering but none by spins, and wave-like tunnelling between branches, on forces from r²SCAN+U", "program": "The DFT code, phono3py 4.13 and FourPhonon 1.3, with our own scripts for the force constants", "known_error": "In our test of r²SCAN near 300 K on 44 crystals that are bonded in three dimensions, it lay typically 13% above single crystals' measured values and 50% above polycrystals', and one in ten was off by a factor of 2. None of those was a metal or a magnet, or held hydrogen."}, "notes": ["The crystal is taken as perfectly ordered, and any mixing of its elements on one kind of site, as in a solid solution, would usually lower the conductivity, and greatly if their masses differ widely.", "The conductivity is a mean over directions, for the perfect lattice as it is at 0 K, whether or not that survives to this temperature.", "The force constants were fitted to the forces in 32 randomly displaced supercells, with Born charges found by perturbation theory with PBEsol+U, on the crystal as relaxed in that, with a U of 3.9 eV on Mn.", "The forces are those of the ferromagnetic state that was calculated, at 0 K. Heat that the spins carry is left out, and so is their scattering of phonons. That scattering would lower the lattice's part, above all where the spins are disordered. In our test at 300 K, MnF₂, MnO and MnTe, and NiO and Fe₂O₃ with a U, came out at 0.7 to 1.4 times their measured conductivities, but Cr₂O₃ at 3.4 times.", "The strongest bonds set the cubic forces' share, which says little of a loosely held atom.", "The carriers' medians are weighted by the heat that each mode carries, and that of the free path needn't be the product of the other two. These medians follow whichever modes still carry the heat, so more scattering can raise them.", "Branches are counted from the lowest at each wavevector.", "The phonons' mesh has 343 wavevectors, and a listed mode's share of the heat is that of all its equivalent wavevectors together. The modes nearest Γ also stand for the longer waves that the mesh misses, so their shares, and those of the lowest frequencies, depend on the mesh. The four-phonon rates are sampled at random, so the lifetime and share of a mode that is scattered mostly that way can be far off.", "Tunnelling between branches is in the conductivity, and is left out of the shares of the heat and of the medians.", "The heat capacity and the diffusivity too are the vibrations' alone.", "Wavevectors q are in the reciprocal axes of the conventional cell.", "The remaining notes are on the crystal's structure and ground state.", "In our tests on oxides, the gap in r²SCAN with a U missed measured ones by 0.5 eV on average, and was about as often too wide as too narrow.", "r²SCAN+U can choose the wrong magnetic order, or give one to a crystal that really has none."], "values": {"conductivity_W_per_m_K": 4.4, "isotopically_pure_conductivity_W_per_m_K": 4.4, "conductivity_in_100_nm_grains_W_per_m_K": 2.8, "frequency_below_which_heat_is_carried_in_100_nm_grains_cm-1": {"50%": 84, "90%": 363}, "percent_of_heat_by_the_lowest_three_branches_in_100_nm_grains": 26, "lattice_thermal_diffusivity_mm2_per_s": 1.5, "isochoric_heat_capacity_MJ_per_m3_K": 2.88, "heat_carriers": {"median_free_path_nm": 64, "median_speed_km_per_s": 3.5, "median_lifetime_ps": 16, "percent_of_heat_capacity_that_carries_half_the_heat": 0.18}, "frequency_below_which_heat_is_carried_cm-1": {"50%": 63, "90%": 255}, "percent_of_heat_by_frequency_cm-1": {"0 to 50": 23, "50 to 100": 54, "100 to 150": 2, "150 to 200": 6, "200 to 250": 5, "250 to 300": 2, "300 to 350": 2, "350 to 400": 2, "over 400": 5}, "percent_of_heat_by_branch": {"1": 12, "2": 13, "3": 2, "4": 2, "5": 2, "6": 41, "7 to 66": 26}, "modes_that_carry_the_most_heat": [{"branch": 6, "at": "q = (1/7, 1/7, 1/7)", "equivalent_wavevectors": 8, "frequency_cm-1": 56, "speed_km_per_s": 6.1, "lifetime_ps": 28, "percent_of_heat": 19.5}, {"branch": 6, "at": "q = (2/7, 0, 0)", "equivalent_wavevectors": 6, "frequency_cm-1": 63, "speed_km_per_s": 5.7, "lifetime_ps": 39, "percent_of_heat": 17.0}, {"branch": 1, "at": "q = (1/7, 1/7, 1/7)", "equivalent_wavevectors": 8, "frequency_cm-1": 32, "speed_km_per_s": 3.5, "lifetime_ps": 34, "percent_of_heat": 7.8}, {"branch": 2, "at": "q = (1/7, 1/7, 1/7)", "equivalent_wavevectors": 8, "frequency_cm-1": 32, "speed_km_per_s": 3.5, "lifetime_ps": 34, "percent_of_heat": 7.8}, {"branch": 6, "at": "q = (2/7, 2/7, 0)", "equivalent_wavevectors": 12, "frequency_cm-1": 85, "speed_km_per_s": 4.7, "lifetime_ps": 9.5, "percent_of_heat": 4.5}, {"branch": 1, "at": "q = (2/7, 2/7, 0)", "equivalent_wavevectors": 12, "frequency_cm-1": 48, "speed_km_per_s": 2.7, "lifetime_ps": 14, "percent_of_heat": 2.2}, {"branch": 2, "at": "q = (2/7, 2/7, 0)", "equivalent_wavevectors": 12, "frequency_cm-1": 50, "speed_km_per_s": 2.9, "lifetime_ps": 12, "percent_of_heat": 2.2}, {"branch": 7, "at": "q = (3/7, 1/7, 1/7)", "equivalent_wavevectors": 24, "frequency_cm-1": 94, "speed_km_per_s": 3.7, "lifetime_ps": 3.9, "percent_of_heat": 2.1}], "heat_capacity_weighted_anharmonic_linewidth_percent_of_frequency": 2.9, "cubic_forces_at_classical_thermal_displacements_percent_of_harmonic": 13, "four_phonon_percent_of_heat_carrying_phonons_scattering": 17, "tunnelling_percent_of_conductivity": 13}, "structure": {"origin_choice": 2, "cell": {"a": 9.811}, "sites": [["Lu", "16c", 0, 0, 0], ["Mn", "16d", 0.5, 0.5, 0.5], ["O", "8a", 0.125, 0.125, 0.125], ["O", "48f", 0.4195, 0.125, 0.125]], "relaxed_in": "r²SCAN+U (U = 1.7 eV on Mn)", "starting_structure": "a calculated one from the Materials Project"}, "ground_state": {"method": "r²SCAN+U", "program": "dft", "energy_above_hull_meV_per_atom": 0, "magnetic_order": "ferromagnetic"}, "notes_on_the_results": {"notes": ["The conductivity would be 20% higher without four-phonon scattering, and unchanged in the relaxation-time approximation.", "Our own correction for the longest sound waves, which phono3py's mesh samples poorly, gives 20% of the conductivity.", "The grains' walls are taken to scatter every phonon. The conductivity in grains includes 0.58 W/(m K) of tunnelling, which was calculated again with the walls' scattering added to the modes' widths.", "Tunnelling isn't calculated again for the mean values without four-phonon scattering and with one isotope of each element, but is held at 0.58 W/(m K).", "By the fitted force constants, the lowest optical mode at Γ is 49 cm⁻¹, with 100% of its kinetic energy on Lu; and the lowest mode of the waves that double the cell, at L, is 49 cm⁻¹, moving the atoms mostly across the wavevector, with 100% of its kinetic energy on Lu. A mode can be low because its atoms are heavy, so these shares needn't show which atom is held most loosely.", "A separate calculation of its harmonic spectrum, by frozen waves, found no imaginary mode at its own wavevectors."]}, "run_times": {"this_property": ["Drawing of randomly displaced supercells: 1 s on 4 vCPUs (AMD EPYC).", "r²SCAN+U single point, 36 runs (spin-polarised): from 26 s (66 atoms, 9 k-points) to 7.2 min (110 atoms, 12 k-points) on 16 vCPUs, summing to 52 min.", "PBEsol+U single point, 2 runs (22 atoms, spin-polarised): 13 s (4×4×4 k-mesh) and 22 s (6×6×6 k-mesh) on 4 vCPUs (AMD EPYC).", "PBEsol+U relaxation (22 atoms, 4×4×4 k-mesh, spin-polarised, 5 steps): 23 s on 4 vCPUs (AMD EPYC).", "PBEsol+U single point with band energies (22 atoms, 6×6×6 k-mesh, bands at 20 k-points, spin-polarised): 11 s on 16 vCPUs (AMD EPYC).", "PBEsol+U single point with band energies (22 atoms, 6×6×6 k-mesh, bands at 5 k-points, spin-polarised): 29 s on 4 vCPUs (Intel Xeon).", "PBEsol+U DFPT permittivity and Born charges with their ground state (22 atoms, 5×5×5 k-mesh, further k-points of its own for the field's response, spin-polarised): 40 s on 16 vCPUs (AMD EPYC).", "phono3py and FourPhonon, phonon Boltzmann transport with three-phonon scattering and randomly sampled four-phonon processes, after a fit of force constants to given forces (22 atoms, 343 three-phonon q-points): 71 s on 16 vCPUs (Intel Xeon).", "Together these used 15 vCPU-hours."]}}